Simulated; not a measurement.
{"formula": "Ti2PS2", "space_group": "R-3m", "property": "plasma frequency and Fermi velocity", "method": {"name": "r²SCAN+rVV10", "program": "The DFT code and BoltzTraP2 26.3.1", "known_error": "In our tests on 28 metals, its plasma frequencies missed the measured ones by 13% in the median and were mostly too high, most of all in the magnets Fe and FeSn, at 1.7 and 2.6 times the measured."}, "notes": ["BoltzTraP2 interpolated the bands from 256 irreducible k-points. The sums over the Fermi surface are at 300 K, without spin–orbit coupling. The plasma frequency is Drude's, unscreened. All electrons are taken to have one mean free path λ, which isn't calculated. Correlations that make electrons heavier are left out."], "values": {"plasma_frequency_eV": 3.3, "rms_fermi_velocity_1e5_m_per_s": 3.94, "resistivity_times_mean_free_path_1e-16_ohm_m2": 18.8, "lowest_plasma_frequency_eV": 1.52, "highest_plasma_frequency_eV": 3.89, "resistivity_times_mean_free_path_along_best_axis_1e-16_ohm_m2": 13.7, "resistivity_times_mean_free_path_along_worst_axis_1e-16_ohm_m2": 74.0}, "structure": {"cell": {"a": 3.444, "c": 25.898}, "sites": [["Ti", "6c", 0, 0, 0.3905], ["P", "3a", 0, 0, 0], ["S", "6c", 0, 0, 0.2227]], "relaxed_in": "r²SCAN+rVV10", "starting_structure": "a calculated one from the Alexandria database"}, "ground_state": {"method": "r²SCAN+rVV10", "program": "dft", "energy_above_hull_meV_per_atom": 73, "magnetic_order": "none"}, "notes_on_the_results": {"notes": ["The plasma frequency is 3.89 eV in the ab plane and 1.52 along c, with a root mean square of 3.30. On their own k-mesh, these sums have 0.48 states per eV and atom at the Fermi level.", "The resistivity times λ is 13.7 × 10⁻¹⁶ Ω m² in the ab plane and 74.0 along c, with a harmonic mean of 18.8."]}, "run_times": {"this_property": ["r²SCAN+rVV10 single point with band energies, 2 runs (5 atoms, 675 k-points): 10 s (bands at 111 k-points) and 13 s (bands at 256 k-points) on 4 vCPUs (Intel Xeon).", "r²SCAN+rVV10 single point with band energies (5 atoms, 675 k-points, bands at 320 k-points): 9 s on 16 vCPUs (AMD EPYC).", "BoltzTraP2, band interpolation and Boltzmann transport, 2 runs (5 atoms, 6 bands): 4 s (256 irreducible k-points) and 5 s (111 irreducible k-points) on 4 vCPUs (AMD EPYC).", "Together these used 4.5 vCPU-minutes."]}}